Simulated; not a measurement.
{"formula": "HfTi3Zn4", "space_group": "P4/mmm", "property": "magnetic moments under pressure", "method": {"name": "r²SCAN, from cells of slightly less and more volume with the shape and atoms relaxed, at 0 K", "program": "dft", "known_error": "In our tests of r²SCAN on three strongly magnetic metals, the net moment's fall with pressure was within 12% of the measured one in two of them, but three times too small in YFe₂, and in 29 crystals whose d ln m/d ln V was 1 or more, another meta-GGA found no magnetic order in half, and typically differed by a factor of two in the rest."}, "notes": ["The values leave out spin–orbit coupling."], "caution": "The crystal's structure or ground state is in some doubt; see the notes after the results.", "structure": {"cell": {"a": 3.164, "c": 12.632}, "sites": [["Hf", "1a", 0, 0, 0], ["Ti", "1b", 0, 0, 0.5], ["Ti", "2g", 0, 0, 0.2577], ["Zn", "2h", 0.5, 0.5, 0.1385], ["Zn", "2h", 0.5, 0.5, 0.3787]], "relaxed_in": "r²SCAN", "starting_structure": "a calculated one from the Alexandria database"}, "values": {"log_moment_slope_with_log_volume": 20.0, "hydrostatic_bulk_modulus_GPa": 121}, "ground_state": {"method": "r²SCAN", "program": "dft", "energy_above_hull_meV_per_atom": 31, "magnetic_order": "antiferromagnetic", "kind_of_order_is_decided_in_this_method": false}, "notes_on_the_results": {"notes": ["With 2% less and more volume (steps of 0.02 in ln V), and the shape and atoms relaxed, in the same magnetic order, the pressure changes by +2.54 and −2.30 GPa, which is a bulk modulus of 121 GPa. Each 1% of volume changes a by 0.35% and c by 0.29%.", "The integral of the spin density's size, which is 0.10 μB per atom, changes by −39.52% when squeezed and by +40.35% when stretched, so d ln m/d ln V is 19.97.", "The remaining notes are on the crystal's structure and ground state.", "The magnetic order is undecided, since the lowest states are too close to rank with confidence. Only some starts reach its moments, and DFT often gives such a metal moments that the real one lacks, so this one's may not be real."]}, "run_times": {"this_property": ["r²SCAN relaxation in a fixed cell, 7 runs (16 atoms, 360 k-points, spin-polarised): from 71 s (1 step) to 1.7 min (3 steps) on 16 vCPUs (AMD EPYC), summing to 10 min."]}}